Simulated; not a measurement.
{"formula": "Ba2La2NiTe2O12", "space_group": "R-3", "property": "lattice thermal conductivity", "of": {"temperature_K": 300}, "method": {"name": "the phonons' Boltzmann equation with three-phonon, four-phonon and isotope scattering but none by spins, and wave-like tunnelling between branches, on forces from r²SCAN+U", "program": "The DFT code, phono3py 4.13 and FourPhonon 1.3, with our own scripts for the force constants", "known_error": "In our test of r²SCAN near 300 K on 44 crystals that are bonded in three dimensions, it lay typically 13% above single crystals' measured values and 50% above polycrystals', and one in ten was off by a factor of 2. None of those was a metal or a magnet, or held hydrogen."}, "notes": ["The crystal is taken as perfectly ordered, and any mixing of its elements on one kind of site, as in a solid solution, would usually lower the conductivity, and greatly if their masses differ widely.", "The conductivity is a mean over directions, for the perfect lattice as it is at 0 K, whether or not that survives to this temperature.", "The force constants were fitted to the forces in 38 randomly displaced supercells, with Born charges found by perturbation theory with PBEsol+U, on the crystal as relaxed in that, with a U of 6.2 eV on Ni.", "The strongest bonds set the cubic forces' share, which says little of a loosely held atom.", "The carriers' medians are weighted by the heat that each mode carries, and that of the free path needn't be the product of the other two. These medians follow whichever modes still carry the heat, so more scattering can raise them.", "Branches are counted from the lowest at each wavevector.", "The phonons' mesh has 441 wavevectors, and a listed mode's share of the heat is that of all its equivalent wavevectors together. The modes nearest Γ also stand for the longer waves that the mesh misses, so their shares, and those of the lowest frequencies, depend on the mesh.", "Tunnelling between branches is in the conductivity, and is left out of the shares of the heat and of the medians.", "The grains' walls are taken to scatter every phonon. The values by axis within one grain have the bulk crystal's tunnelling.", "An element's sites are numbered in the order in which the structure lists them.", "The heat capacity and the diffusivity too are the vibrations' alone.", "Wavevectors q are in the reciprocal axes of the conventional cell.", "The values leave out spin–orbit coupling.", "The remaining notes are on the crystal's structure and ground state.", "In our tests on oxides of divalent Mn or Ni, the gap in r²SCAN with a U was mostly too narrow, by up to 1.8 eV.", "r²SCAN+U can choose the wrong magnetic order, or give one to a crystal that really has none."], "values": {"conductivity_W_per_m_K": 2.9, "conductivity_by_axis_W_per_m_K": {"a": 3.0, "b": 3.0, "c": 2.5}, "isotopically_pure_conductivity_W_per_m_K": 2.9, "conductivity_in_100_nm_grains_W_per_m_K": 2.0, "conductivity_by_axis_within_one_100_nm_grain_W_per_m_K": {"a": 2.2, "b": 2.2, "c": 1.8}, "frequency_below_which_heat_is_carried_in_100_nm_grains_cm-1": {"50%": 55, "90%": 170}, "percent_of_heat_by_the_lowest_three_branches_in_100_nm_grains": 68, "lattice_thermal_diffusivity_mm2_per_s": 1.2, "isochoric_heat_capacity_MJ_per_m3_K": 2.41, "heat_carriers": {"median_free_path_nm": 43, "median_speed_km_per_s": 2.7, "median_lifetime_ps": 12, "percent_of_heat_capacity_that_carries_half_the_heat": 0.43}, "frequency_below_which_heat_is_carried_cm-1": {"50%": 52, "90%": 109}, "percent_of_heat_by_frequency_cm-1": {"0 to 25": 8, "25 to 50": 33, "50 to 75": 39, "75 to 100": 9, "100 to 125": 3, "125 to 150": 0, "150 to 175": 2, "175 to 200": 1, "200 to 225": 1, "over 225": 5}, "percent_of_heat_by_branch": {"1": 20, "2": 29, "3": 29, "4": 5, "5": 4, "6": 2, "7 to 57": 12}, "modes_that_carry_the_most_heat": [{"branch": 3, "at": "q = (1/7, 0, 0)", "equivalent_wavevectors": 6, "frequency_cm-1": 52, "speed_km_per_s": 4.9, "lifetime_ps": 17, "percent_of_heat": 7.3}, {"branch": 3, "at": "q = (1/7, 0, 1/3)", "equivalent_wavevectors": 6, "frequency_cm-1": 57, "speed_km_per_s": 4.9, "lifetime_ps": 16, "percent_of_heat": 5.9}, {"branch": 2, "at": "q = (1/7, 0, 0)", "equivalent_wavevectors": 6, "frequency_cm-1": 29, "speed_km_per_s": 3.0, "lifetime_ps": 36, "percent_of_heat": 5.8}, {"branch": 2, "at": "q = (0, 1/7, 1/3)", "equivalent_wavevectors": 6, "frequency_cm-1": 33, "speed_km_per_s": 3.1, "lifetime_ps": 30, "percent_of_heat": 4.5}, {"branch": 3, "at": "q = (0, 0, 1/3)", "equivalent_wavevectors": 2, "frequency_cm-1": 19, "speed_km_per_s": 4.7, "lifetime_ps": 99, "percent_of_heat": 4.5}, {"branch": 3, "at": "q = (0, 1/7, 1/3)", "equivalent_wavevectors": 6, "frequency_cm-1": 52, "speed_km_per_s": 4.4, "lifetime_ps": 12, "percent_of_heat": 3.7}, {"branch": 2, "at": "q = (1/7, 0, 1/3)", "equivalent_wavevectors": 6, "frequency_cm-1": 28, "speed_km_per_s": 2.7, "lifetime_ps": 23, "percent_of_heat": 2.7}, {"branch": 1, "at": "q = (0, 1/7, 1/3)", "equivalent_wavevectors": 6, "frequency_cm-1": 31, "speed_km_per_s": 2.9, "lifetime_ps": 18, "percent_of_heat": 2.4}], "heat_capacity_weighted_anharmonic_linewidth_percent_of_frequency": 2.7, "cubic_forces_at_classical_thermal_displacements_percent_of_harmonic": 15, "four_phonon_percent_of_heat_carrying_phonons_scattering": 7, "tunnelling_percent_of_conductivity": 11}, "structure": {"cell": {"a": 5.701, "c": 27.695}, "sites": [["Ba", "6c", 0, 0, 0.1361], ["La", "6c", 0, 0, 0.2896], ["Ni", "3a", 0, 0, 0], ["Te", "6c", 0, 0, 0.4147], ["O", "18f", -0.0033, 0.4607, 0.8846], ["O", "18f", 0.027, 0.5727, 0.296]], "relaxed_in": "r²SCAN+U (U = 2.4 eV on Ni)", "starting_structure": "a calculated one from the Open Quantum Materials Database"}, "ground_state": {"method": "r²SCAN+U", "program": "dft", "energy_above_hull_meV_per_atom": 0, "magnetic_order": "antiferromagnetic"}, "notes_on_the_results": {"notes": ["The forces are those of the antiferromagnetic state that was calculated, at 0 K. Its spins then have less symmetry than the crystal, so the fit averages the force constants over their domains, and misses the harmonic forces by 0.6%. Heat that the spins carry is left out, and so is their scattering of phonons. That scattering would lower the lattice's part, above all where the spins are disordered. In our test at 300 K, MnF₂, MnO and MnTe, and NiO and Fe₂O₃ with a U, came out at 0.7 to 1.4 times their measured conductivities, but Cr₂O₃ at 3.4 times.", "The conductivity would be 7% higher without four-phonon scattering, and 1% lower in the relaxation-time approximation.", "Our own correction for the longest sound waves, which phono3py's mesh samples poorly, gives 14% of the conductivity.", "Tunnelling isn't calculated again for the mean values without four-phonon scattering, with one isotope of each element and in grains, but is held at 0.30 W/(m K).", "By the fitted force constants, the lowest optical mode at Γ is 90 cm⁻¹, moving the atoms mostly perpendicular to c, with 38% of its kinetic energy on La, 25% on Ba, 24% on Te and 13% on O; and the lowest mode of the waves that double the cell, at q = (0, 0, 3/2), is 43 cm⁻¹, moving the atoms mostly perpendicular to c, with 40% of its kinetic energy on La, 25% on Te and 20% on O (14% on O2).", "A separate calculation of its harmonic spectrum, by frozen waves, found no imaginary mode at its own wavevectors."]}, "run_times": {"this_property": ["Drawing of randomly displaced supercells: 3 s on 4 vCPUs (AMD EPYC).", "r²SCAN+U single point, 42 runs (spin-polarised): from 37 s (114 atoms, 4 k-points) to 2.3 min (190 atoms, 4 k-points) on 16 vCPUs, summing to 61 min.", "PBEsol+U single point, 2 runs (38 atoms, spin-polarised): 14 s (16 k-points) and 36 s (80 k-points) on 16 vCPUs (AMD EPYC).", "PBEsol+U relaxation (38 atoms, 16 k-points, spin-polarised, 7 steps): 29 s on 16 vCPUs (AMD EPYC).", "PBEsol+U single point with band energies, 2 runs (38 atoms, 80 k-points, spin-polarised): 55 s (bands at 36 k-points) and 96 s (bands at 106 k-points) on 16 vCPUs (AMD EPYC).", "PBEsol+U DFPT permittivity and Born charges with their ground state (38 atoms, 16 k-points, 96-point k-mesh for the field's response in a reduced basis, spin-polarised): 8.5 min on 32 vCPUs (AMD EPYC).", "phono3py and FourPhonon, phonon Boltzmann transport with three-phonon scattering and randomly sampled four-phonon processes, after a fit of force constants to given forces (19 atoms, 441 three-phonon q-points): 6.2 min on 16 vCPUs (AMD EPYC).", "Together these used 23 vCPU-hours."]}}